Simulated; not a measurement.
{"formula": "LaGaO3", "space_group": "Pnma", "property": "core-level binding energy in X-ray photoemission", "of": {"line": "Ga 2p3/2"}, "method": {"name": "HSE06 without the valence electrons' spin–orbit coupling, with a core electron taken out of one atom in a supercell of 80 atoms, and the valence electrons relaxed (ΔSCF)", "program": "dft", "known_error": "In our tests without moments, this calculation in HSE06 put 15 measured lines of elements past Ti too low by 0.4 to 2.8 eV, so only differences between one element's crystals should be set against measurements."}, "notes": ["The hole leaves the supercell charged. The DFT code adds 0.46 eV for its periodic images, with the electrons' permittivity of 4.6 to 4.7 that it gives in r²SCAN.", "Counted from the valence band's top, an energy tells as much of that top as of the atom's charge, and a spectrum that is counted from the Fermi level would lie higher.", "The energies are the calculation's own, with no measured line to set their scale. In the supercell, the DFT code's search for a lower state of the electrons was off. Satellites, vibrations and surfaces are left out.", "The remaining notes are on the crystal's structure and ground state.", "The gap in r²SCAN is typically 20 to 30% too narrow, by our tests."], "structure": {"cell": {"a": 5.501, "b": 7.782, "c": 5.523}, "sites": [["La", "4c", 0.0203, 0.25, 0.4947], ["Ga", "4a", 0, 0, 0], ["O", "4c", -0.0086, 0.25, 0.9307], ["O", "8d", 0.2262, 0.5371, 0.7267]], "relaxed_in": "r²SCAN", "starting_structure": "a measured one from the Crystallography Open Database"}, "values": {"binding_energy_from_the_valence_band_top_eV": 1111.59, "counted_from": "the valence band's top"}, "ground_state": {"method": "r²SCAN", "program": "dft", "energy_above_hull_meV_per_atom": 0, "magnetic_order": "none"}, "notes_on_the_results": {"notes": ["The same calculation in plain r²SCAN gives 1117.77 eV. Part of that difference is the core's own, and alike in all of the element's crystals."]}, "run_times": {"this_property": ["HSE06 single point (20 atoms, 32 k-points): 16 s on 16 vCPUs (AMD EPYC).", "r²SCAN DFPT permittivity and Born charges with their ground state (20 atoms, 36 k-points, further k-points of its own for the field's response): 10 s on 16 vCPUs (AMD EPYC).", "pydefect, image-charge correction: 2 s on 4 vCPUs (Intel Xeon).", "HSE06 ΔSCF core-level binding energy from a ground state and a spin-polarised core-hole run (80 atoms, 8 k-points): 31 min on 32 vCPUs (AMD EPYC).", "r²SCAN single point (20 atoms, 32 k-points): 5 s on 4 vCPUs (AMD EPYC).", "r²SCAN ΔSCF core-level binding energy from a ground state and a spin-polarised core-hole run (80 atoms, 8 k-points): 42 s on 16 vCPUs (AMD EPYC).", "Together these used 17 vCPU-hours."]}}